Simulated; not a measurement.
{"formula": "RbCeZnTe3", "space_group": "Cmcm", "property": "magnetic ordering temperature, exchange couplings and magnons", "method": {"name": "r²SCAN linear response, with a classical Monte Carlo", "program": "The DFT code and UppASD 6.0.2", "known_error": "Our tests had too few crystals with such spins to give its error."}, "notes": ["These values belong to the calculated collinear order, which may well not be the real one, and another order would have others.", "The spins are turned slightly, with all the electrons free to relax, and the energy is mapped on E = −Σ J e·e over pairs of unit vectors, so a positive J favours parallel spins.", "The response is on a k-mesh of 24 points, with 252 empty bands and a smearing of 0.05 eV.", "The Curie–Weiss temperature is much rougher than an ordering temperature, and can have the wrong sign where couplings compete.", "With the same couplings, quantum spins S would have mean-field and Curie–Weiss temperatures (S + 1)/S times as large as these classical ones.", "The remaining notes are on the crystal's structure and ground state.", "r²SCAN leaves the 4f electron of trivalent Ce at the Fermi level, which can make an insulator a metal. A partly filled 4f shell has several states in r²SCAN, and a calculation can end in one that is up to 0.1 eV per atom above the lowest.", "r²SCAN+rVV10 can choose the wrong magnetic order, or give one to a crystal that really has none."], "caution": "Some of these results are doubtful; see the notes after them.", "structure": {"cell": {"a": 4.5, "b": 15.842, "c": 12.011}, "sites": [["Rb", "4c", 0, 0.2546, 0.25], ["Ce", "4a", 0, 0, 0], ["Zn", "4c", 0, 0.5396, 0.25], ["Te", "4c", 0, 0.9363, 0.25], ["Te", "8f", 0, 0.3675, 0.5675]], "relaxed_in": "r²SCAN+rVV10", "starting_structure": "a calculated one from the Open Quantum Materials Database"}, "values": {"neel_temperature_K": null}, "ground_state": {"method": "r²SCAN+rVV10", "program": "dft", "energy_above_hull_meV_per_atom": 6, "magnetic_order": "antiferromagnetic", "kind_of_order_is_decided_in_this_method": false}, "notes_on_the_results": {"notes": ["Because of the f moments of Ce, none of the figures below is given as a value.", "In this calculation it is an insulator. Its spins are Ce 1.01 μB, with what they induce around them. Spin–orbit coupling is left out, and the functional describes the f moments of Ce badly, so what follows may be far from the truth.", "The chief couplings in meV, each with the first atom's number of such neighbours and how their spins lie: Ce–Ce −0.46 (2 at 4.50 Å, opposed), −0.34 (2 at 6.01 Å, opposed), −0.07 (2 at 9.00 Å, parallel).", "All of one atom's couplings add up to: Ce +1.45 meV. In such a sum each counts as positive where it favours this order. The model fades them out between 7 and 14 Å, and each sum is of the faded ones, though the chief couplings are given whole. In the model, parallel spins lie 1.6 meV per spin above this order, with the structure held.", "In the model this order is stable against every small turn, so no spiral, canting or other order lies lower.", "In a classical Monte Carlo (UppASD) it orders at 1.2 K, against 5.6 K in mean field. In two directions or three the order has next to no stiffness against a slow twist, since its couplings are weak there, or cancel. The Monte Carlo's figure then rests on what little holds the order together, and on the shape of the sample that was simulated, so it isn't given as a value. Whether and where the real crystal orders would also depend on quantum fluctuations and on the anisotropy, which is left out. The Curie–Weiss temperature is −6.9 K for these classical spins.", "Magnons, by UppASD's linear spin-wave theory without anisotropy: their band is 3.0 meV wide, and long waves travel at 1.8 km/s in the fastest direction. The long waves' speed in the slowest direction couldn't be settled.", "In our tests this response put near neighbours' couplings up to about 4 meV too far in favour of the order that it started from. With couplings as weak as these, that can decide whether the order is stable, and raise its temperature and its magnons' energies and speeds.", "The remaining notes are on the crystal's structure and ground state.", "The magnetic order is undecided, since the states that were compared may fill their orbitals differently.", "Beside the open 4f shell of trivalent Ce, the gap in r²SCAN+rVV10 usually opens at the 4f levels, and one of this size was typically a third of HSE06's in our tests."]}, "run_times": {"this_property": ["r²SCAN single point (24 atoms, 20 k-points, spin-polarised, light settings): 33 s on 16 vCPUs (Intel Xeon).", "r²SCAN single point with exchange couplings (24 atoms, 24 k-points, spin-polarised): 8.0 min on 32 vCPUs (Intel Xeon).", "UppASD, classical Heisenberg Monte Carlo temperature scan with the model's ground state and spin waves (4 spins and 100 couplings per cell, supercells of some thousands of spins): 36 s on 16 vCPUs (AMD EPYC).", "Together these used 4.6 vCPU-hours."]}}